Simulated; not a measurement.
{"formula": "BaMn2As2", "space_group": "I4/mmm", "property": "relaxed structure and ground state", "method": {"name": "vdW-DF-cx", "program": "VASP 6.6.1", "in_general": "The crystal is relaxed with density functional theory in VASP, a plane-wave PAW code, using vdW-DF-cx, a nonlocal van der Waals functional, with spin. DFT starts from a learned potential's guess (PET-MAD or PET-OMat) where that lies near the starting structure, and from the starting structure too where the guess goes far. A few collinear magnetic orders are tried wherever a moment survives, and the relaxation keeps the starting symmetry unless such an order lowers it. All this is at 0 K, for perfectly ordered crystals, without zero-point energy, spin–orbit coupling or a Hubbard U. VASP gives the energies, forces and stresses, and our own optimiser moves the atoms and the cell, with the stress corrected for the finite cutoff.", "caveats": ["This functional's exchange is a GGA's, which makes a magnetic insulator's gap far too narrow, or closes it. In our test rev-vdW-DF2 gave NiCl₂ 1.0 eV, where HSE06 gave 4.2."]}, "notes": ["This functional's exchange is a GGA's, which makes a magnetic insulator's gap far too narrow, or closes it. In our test rev-vdW-DF2 gave NiCl₂ 1.0 eV, where HSE06 gave 4.2."], "values": {"volume_Å3_per_atom": 21.25, "density_g_per_cm3": 6.21, "formation_energy_eV_per_atom": -0.685, "band_gap_eV": 0.0, "magnetic_order": "antiferromagnetic", "net_spin_moment_μB_per_formula_unit": 0.0, "largest_atomic_spin_moment_μB": 3.23}, "structure": {"cell": {"a": 4.03, "c": 13.087}, "sites": [["Ba", "2a", 0, 0, 0], ["Mn", "4d", 0, 0.5, 0.25], ["As", "4e", 0, 0, 0.3589]], "relaxed_in": "vdW-DF-cx", "starting_structure": "a calculated one from the Materials Project", "before_relaxation": {"space_group": "I4/mmm", "cell": {"a": 4.264, "c": 13.381}, "sites": [["Ba", "2a", 0, 0, 0], ["Mn", "4d", 0, 0.5, 0.25], ["As", "4e", 0, 0, 0.3619]]}}, "notes_on_the_results": {"notes": ["Relaxed BaMn₂As₂: space group I4/mmm, 5 atoms in the primitive cell, 21.25 Å³ per atom, 6.21 g/cm³", "Neighbours: Ba has 8 As at 3.40 Å [BaAs₈ cube]. Mn has 4 As at 2.47 Å and 4 Mn at 2.85 Å [MnAs₄ tetrahedron]. As has 4 Mn at 2.47 Å and 4 Ba at 3.40 Å. The shortest Ba–Mn distance is 3.84 Å.", "DFT ends in this structure both from the starting structure and from a learned potential's guess.", "Formation energy: −0.685 eV per atom, from bcc Ba (space group Im-3m), antiferromagnetic fcc Mn (space group Fm-3m, not its usual form) and grey As (space group R-3m).", "Magnetism: antiferromagnetic, with no net moment. Spins are opposed in all of the Mn–Mn pairs at 2.85 Å and in none at 4.03 Å. The spins form alternating (101) layers, 1.9 Å apart. The moments within atomic spheres, whose radii are about 0.4 of each atom's shortest bond and so grow with it, are Mn ±3.23 μB.", "This is the lowest state found from 22 collinear starts. On one structure close to the final one, rougher runs with fewer k-points give the states these energies in meV per Mn, by the share of Mn–Mn pairs that are opposed: this order (all at 2.85 Å and all at 6.54 Å), −321; all at 2.85 Å and none at 6.54 Å, −286; half at 2.85 Å and half at 6.54 Å, −142; half at 2.85 Å and none at 6.54 Å, −138; parallel (2.2 μB on Mn), 0. With each relaxed and with the full k-points, this state lies 181 meV per Mn below parallel spins. The list leaves out further states, from +9.7 up.", "Band gap (vdW-DF-cx): none, or under 0.05 eV, as the valence and conduction bands touch or nearly do. They are at most 0.02 eV apart, and the search goes no further. The density of states at the Fermi level, averaged over about 0.1 eV, is 0.05 per eV per atom."]}, "run_times": {"this_calculation": ["VASP, vdW-DF-cx single point, 31 runs: from 38 s (5 atoms, 243 k-points, spin-polarised, light settings) to 5.2 min (10 atoms, 128 k-points, spin-polarised, light settings) on 16 vCPUs, summing to 55 min.", "VASP, vdW-DF-cx single point, 3 runs (20 atoms, spin-polarised): from 5.9 min (64 k-points, light settings) to 11 min (108 k-points, light settings) on 32 vCPUs, summing to 27 min.", "The learned potential PET-OMat, finite-difference Hessian to precondition DFT's relaxation, 7 runs: from 9 s (20 atoms) to 15 s (5 atoms) on 4 vCPUs (Intel Xeon), summing to 76 s.", "VASP, vdW-DF-cx relaxation, 6 runs (spin-polarised): from 1.8 min (5 atoms, 72 k-points, 3 steps) to 15 min (10 atoms, 128 k-points, 5 steps) on 16 vCPUs, summing to 40 min.", "VASP, vdW-DF-cx relaxation (20 atoms, 64 k-points, spin-polarised, 6 steps): 27 min on 32 vCPUs (Intel Xeon).", "VASP, vdW-DF-cx single point with band energies (5 atoms, 512 k-points, bands at 464 k-points, spin-polarised): 8.0 min on 16 vCPUs (AMD EPYC).", "Together these used 57 vCPU-hours."]}}